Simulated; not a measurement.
{"material": "AgMg(110) on LiCl(001) (rock salt structure)", "family": "metal films on oxides and halides", "design": {"metal": "AgMg(110)", "substrate": "LiCl(001)"}, "interface": "AgMg(110) on LiCl(001) (rock salt structure)", "metal_structure": "caesium chloride", "model": "A clean film on a clean face, at 0 K. It is strained to a common cell with at least six of its atoms to a layer, and never to a smaller one or a multiple of that, even where the two lattices match, so it usually meets the face at many different sites. The work of adhesion is the work to part them, or twice the metal's surface energy if that is less. The contact angle follows from it by the Young–Dupré equation.", "method": "r²SCAN+rVV10 with PAW, in the DFT code. The learned potential PET-MAD searched for the face's reconstruction and the film's placing, and DFT relaxed the lowest that it found, with the ceramic's lower half held and the film's outer layers rigid. There is no dipole correction. Each material's crystal, the ceramic's surface energy and the metal's were calculated once beforehand, and aren't among this design's timed runs. The crystals are from the DFT code, and a surface energy whose method isn't given above is from the DFT code.", "check_against_measurements": {"summary": "The work of adhesion was compared with published wetting, mostly read at second hand (Harding 1970, Ogino 1973, Li 1992, Gladkikh 2015, and others). Nearly all is of liquid drops, whose works were divided by 0.78, the median ratio of the liquids' measured tensions to the calculated surface energies. On 46 pairs, changes were 0.73 J/m² off, against 0.84 for predicting none, but changes of substrate alone were no better than predicting none, and Fe, Co and Ni on silica came out about 1 J/m² too low. So the least change is supported only for a change of metal. A single contact angle, fitted to all pairs, does better, at 0.60. Pairs that reacted in the laboratory were left out, though some are allowed here, such as Ti on MgO. The angle was not scored, and the height and the barrier are unchecked. Three pairs that were found later, on Y₂O₃ and BaTiO₃, were missed by 0.4 to 0.6 J/m², and leave those figures nearly as they are. Only 16 of the listed crystals were compared, so the rest are unchecked, as are films of Sb, Bi and compounds.", "properties": {"work of adhesion": {"bar": "missed, with an error in a change of 0.73 J/m² where at most 0.45 was allowed, and 73% of signs right where 80% were needed", "least_change_taken_as_resolved": "0.8 J/m²"}}, "failed": {"a work of adhesion's change between two substrates": "an error in a change of 0.68 J/m², against a bar of 0.45 and 0.60 for predicting no change"}}, "warnings": ["The film is perfectly ordered, and none of its elements is let gather at a face. Its contact angle is only formal."], "work_of_adhesion_J_per_m2": 0.25, "work_to_part_J_per_m2": 0.25, "work_to_part_before_sides_relax_J_per_m2": 0.27, "work_to_part_by_PET_MAD_J_per_m2": 0.2, "given_back_as_sides_relax_J_per_m2": {"film": 0.01, "ceramic": 0.02}, "contact_angle_degrees": 141, "metal_surface_energy_J_per_m2": 1.09, "ceramic_surface_energy_mean_of_both_faces_J_per_m2": 0.29, "first_layer_above_highest_ceramic_atom_angstrom": 3.19, "first_layer_to_nearest_ceramic_atom": {"Ag–Cl": {"least_angstrom": 3.43, "mean_angstrom": 3.74, "film_atoms": 5, "film_atoms_near_the_least": 2, "near_means_within_angstrom": 0.35}, "Ag–Li": {"least_angstrom": 3.58, "mean_angstrom": 3.76, "film_atoms": 5, "film_atoms_near_the_least": 4, "near_means_within_angstrom": 0.35}, "Mg–Cl": {"least_angstrom": 2.99, "mean_angstrom": 3.53, "film_atoms": 5, "film_atoms_near_the_least": 2, "near_means_within_angstrom": 0.35}, "Mg–Li": {"least_angstrom": 3.64, "mean_angstrom": 3.71, "film_atoms": 5, "film_atoms_near_the_least": 5, "near_means_within_angstrom": 0.35}}, "in_the_top_angstrom_of_a_cell_of_the_bare_face": "1 Cl and 1 Li", "area_angstrom2": 77.4, "film_principal_strains": [0.0365, -0.0228], "angle_as_laid_between_film_shortest_in_plane_bond_and_face_shortest_repeat_degrees": 7.1, "k_mesh": [3, 3, 1], "electron_barrier_with_HSE06_edges_eV": 3.52, "ceramic_HSE06_gap_on_its_mesh_eV": 7.9, "barrier_range_over_the_middle_atoms_eV": 0.2, "barrier_definition": "The bulk's HSE06 conduction edge, lined up on the electrostatic potential at the slab's middle atoms, less the slab's r²SCAN+rVV10 Fermi level. The range is the span of those atoms' line-ups. That span is between single sites of a thin, relaxed slab, and isn't the mean's error. In 173 test designs the innermost atoms alone moved the mean by at most about 0.25 eV.", "crystals": ["LiCl is indexed in Fm-3m, with a = 5.080 Å, as DFT relaxed it. It started from the Crystallography Open Database's entry 1010326, which PET-MAD relaxed first.", "AgMg is indexed in Pm-3m, with a = 3.288 Å, as DFT relaxed it. It started from the Crystallography Open Database's entry 1509456, which PET-MAD relaxed first."], "structure_relaxed_by_PET_MAD": {"cell_angstrom": [[3.592, 7.184, 0.0], [-7.184, 7.184, 0.0], [0.0, 0.0, 29.017]], "elements": ["Cl", "Cl", "Cl", "Cl", "Cl", "Cl", "Li", "Li", "Li", "Li", "Li", "Li", "Cl", "Cl", "Cl", "Cl", "Cl", "Cl", "Li", "Li", "Li", "Li", "Li", "Li", "Cl", "Cl", "Cl", "Cl", "Cl", "Cl", "Li", "Li", "Li", "Li", "Li", "Li", "Cl", "Cl", "Cl", "Cl", "Cl", "Cl", "Li", "Li", "Li", "Li", "Li", "Li", "Mg", "Mg", "Mg", "Mg", "Mg", "Ag", "Ag", "Ag", "Ag", "Ag", "Mg", "Mg", "Mg", "Mg", "Mg", "Ag", "Ag", "Ag", "Ag", "Ag", "Mg", "Mg", "Mg", "Mg", "Mg", "Ag", "Ag", "Ag", "Ag", "Ag", "Mg", "Mg", "Mg", "Mg", "Mg", "Ag", "Ag", "Ag", "Ag", "Ag"], "positions_angstrom": [[-1.797, 5.385, 5.5], [-1.797, 8.977, 5.5], [-1.797, 12.569, 5.5], [-5.389, 8.977, 5.5], [1.795, 5.385, 5.5], [1.795, 8.977, 5.5], [-0.002, 10.773, 5.667], [-3.594, 7.181, 5.667], [-3.594, 10.773, 5.667], [3.59, 7.181, 5.667], [-0.002, 3.589, 5.667], [-0.002, 7.181, 5.667], [-3.592, 3.592, 8.105], [-3.592, 7.184, 8.105], [-3.592, 10.776, 8.105], [0.0, 0.0, 8.105], [0.0, 3.592, 8.105], [0.0, 7.184, 8.105], [-1.796, 5.388, 8.105], [-1.796, 8.98, 8.105], [-5.388, 5.388, 8.105], [-5.388, 8.98, 8.105], [1.796, 5.388, 8.105], [-1.796, 1.796, 8.105], [-1.778, 5.42, 10.761], [-1.808, 8.939, 10.78], [-5.372, 5.392, 10.7], [-5.35, 8.959, 10.751], [1.771, 5.401, 10.758], [-1.811, 1.785, 10.696], [-3.595, 3.589, 10.655], [-3.576, 7.175, 10.517], [-3.599, 10.78, 10.637], [-0.002, 0.001, 10.673], [0.015, 3.592, 10.654], [-0.004, 7.192, 10.505], [0.001, 10.772, 13.256], [-3.531, 7.062, 13.651], [-3.596, 10.782, 13.358], [3.599, 7.189, 13.261], [0.012, 3.575, 13.317], [-0.004, 7.274, 13.657], [-1.795, 5.295, 13.204], [-1.794, 9.054, 13.244], [-1.805, 12.574, 13.093], [-5.407, 8.958, 13.201], [1.829, 5.406, 13.227], [1.803, 9.014, 13.088], [-4.536, 16.443, 16.55], [-6.773, 20.783, 16.305], [-1.681, 17.858, 16.542], [-3.793, 22.143, 16.273], [-6.017, 26.464, 16.568], [-9.268, 22.185, 16.639], [-4.259, 19.301, 16.616], [-6.286, 23.614, 16.649], [-1.302, 20.721, 16.642], [-7.065, 17.871, 16.518], [-3.476, 14.249, 18.912], [-5.648, 18.55, 18.868], [-7.78, 22.878, 18.875], [-2.766, 19.988, 18.87], [-4.882, 24.332, 18.876], [-3.126, 17.132, 18.869], [-5.268, 21.444, 18.672], [-7.423, 25.73, 18.871], [-2.438, 22.827, 18.765], [-8.104, 20.038, 18.781], [-4.553, 16.405, 21.192], [-6.708, 20.716, 21.192], [-1.679, 17.842, 21.192], [-3.834, 22.152, 21.192], [-5.99, 26.463, 21.192], [-9.222, 22.152, 21.192], [-4.194, 19.279, 21.192], [-6.349, 23.589, 21.192], [-1.32, 20.716, 21.192], [-7.067, 17.842, 21.192], [-3.475, 14.25, 23.517], [-5.63, 18.56, 23.517], [-7.786, 22.871, 23.517], [-2.757, 19.997, 23.517], [-4.912, 24.308, 23.517], [-3.116, 17.124, 23.517], [-5.271, 21.434, 23.517], [-7.426, 25.744, 23.517], [-2.398, 22.871, 23.517], [-8.145, 19.997, 23.517]]}, "structure_relaxed_by_DFT": {"cell_angstrom": [[3.592, 7.184, 0.0], [-7.184, 7.184, 0.0], [0.0, 0.0, 29.017]], "elements": ["Cl", "Cl", "Cl", "Cl", "Cl", "Cl", "Li", "Li", "Li", "Li", "Li", "Li", "Cl", "Cl", "Cl", "Cl", "Cl", "Cl", "Li", "Li", "Li", "Li", "Li", "Li", "Cl", "Cl", "Cl", "Cl", "Cl", "Cl", "Li", "Li", "Li", "Li", "Li", "Li", "Cl", "Cl", "Cl", "Cl", "Cl", "Cl", "Li", "Li", "Li", "Li", "Li", "Li", "Mg", "Mg", "Mg", "Mg", "Mg", "Ag", "Ag", "Ag", "Ag", "Ag", "Mg", "Mg", "Mg", "Mg", "Mg", "Ag", "Ag", "Ag", "Ag", "Ag", "Mg", "Mg", "Mg", "Mg", "Mg", "Ag", "Ag", "Ag", "Ag", "Ag", "Mg", "Mg", "Mg", "Mg", "Mg", "Ag", "Ag", "Ag", "Ag", "Ag"], "positions_angstrom": [[-1.797, 5.385, 5.5], [-1.797, 8.977, 5.5], [-1.797, 12.569, 5.5], [-5.389, 8.977, 5.5], [1.795, 5.385, 5.5], [1.795, 8.977, 5.5], [-0.002, 10.773, 5.667], [-3.594, 7.181, 5.667], [-3.594, 10.773, 5.667], [3.59, 7.181, 5.667], [-0.002, 3.589, 5.667], [-0.002, 7.181, 5.667], [-3.592, 3.592, 8.105], [-3.592, 7.184, 8.105], [-3.592, 10.776, 8.105], [0.0, 0.0, 8.105], [0.0, 3.592, 8.105], [0.0, 7.184, 8.105], [-1.796, 5.388, 8.105], [-1.796, 8.98, 8.105], [-5.388, 5.388, 8.105], [-5.388, 8.98, 8.105], [1.796, 5.388, 8.105], [-1.796, 1.796, 8.105], [-1.78, 5.403, 10.654], [-1.8, 8.972, 10.661], [-5.39, 5.392, 10.614], [-5.377, 8.979, 10.649], [1.776, 5.406, 10.665], [-1.809, 1.794, 10.622], [-3.599, 3.596, 10.658], [-3.577, 7.186, 10.677], [-3.609, 10.78, 10.679], [-0.006, 0.004, 10.666], [0.018, 3.598, 10.678], [-0.014, 7.192, 10.639], [-0.006, 10.788, 13.144], [-3.576, 7.151, 13.243], [-3.602, 10.797, 13.214], [3.585, 7.196, 13.156], [0.002, 3.585, 13.199], [-0.017, 7.243, 13.366], [-1.787, 5.328, 13.134], [-1.826, 9.045, 13.166], [-1.792, 12.595, 13.028], [-5.392, 8.935, 13.139], [1.805, 5.423, 13.184], [1.786, 9.01, 13.035], [-4.531, 16.393, 16.561], [-6.739, 20.72, 16.442], [-1.671, 17.83, 16.539], [-3.807, 22.107, 16.312], [-5.999, 26.447, 16.573], [-9.221, 22.154, 16.634], [-4.227, 19.269, 16.625], [-6.298, 23.572, 16.636], [-1.324, 20.685, 16.644], [-7.064, 17.816, 16.564], [-3.479, 14.25, 18.906], [-5.648, 18.548, 18.882], [-7.782, 22.874, 18.891], [-2.767, 19.982, 18.889], [-4.899, 24.32, 18.887], [-3.124, 17.13, 18.89], [-5.256, 21.442, 18.797], [-7.426, 25.732, 18.894], [-2.438, 22.83, 18.823], [-8.127, 20.021, 18.864], [-4.558, 16.408, 21.207], [-6.713, 20.719, 21.207], [-1.685, 17.845, 21.207], [-3.84, 22.155, 21.207], [-5.995, 26.466, 21.207], [-9.228, 22.155, 21.207], [-4.199, 19.282, 21.207], [-6.354, 23.592, 21.207], [-1.325, 20.719, 21.207], [-7.072, 17.845, 21.207], [-3.481, 14.253, 23.532], [-5.636, 18.563, 23.532], [-7.791, 22.874, 23.532], [-2.762, 20.0, 23.532], [-4.917, 24.311, 23.532], [-3.121, 17.127, 23.532], [-5.277, 21.437, 23.532], [-7.432, 25.747, 23.532], [-2.403, 22.874, 23.532], [-8.15, 20.0, 23.532]]}, "run_times": ["search of a film's placings with PET-MAD (88 atoms): 42 s on 16 vCPUs (AMD EPYC).", "r²SCAN+rVV10 relaxation of a slab, 5 runs (40 to 88 atoms): 43 to 263 s each on 16 vCPUs (AMD EPYC, Intel Xeon).", "r²SCAN+rVV10 relaxation of a joined cell (88 atoms): 163 s on 16 vCPUs (Intel Xeon).", "r²SCAN+rVV10 relaxation of a bare slab, 2 runs (48 atoms): 27 to 49 s each on 16 vCPUs (AMD EPYC).", "r²SCAN+rVV10 relaxation of a bare film in the DFT code, 2 runs (40 atoms): 66 to 91 s each on 16 vCPUs (AMD EPYC, Intel Xeon).", "r²SCAN+rVV10 single point of a crystal (2 atoms): 6 s on 16 vCPUs (Intel Xeon).", "HSE06 single point of a crystal (2 atoms): 5 s on 16 vCPUs (Intel Xeon).", "r²SCAN+rVV10 single point of a joined cell (88 atoms): 53 s on 16 vCPUs (Intel Xeon)."]}